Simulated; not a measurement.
{"formula": "V4Rh3Ir", "space_group": "Pmc2_1", "property": "orbital make-up of the electronic states", "method": {"name": "r²SCAN, with Löwdin's projections of the states", "program": "our DFT code", "known_error": "In our tests on 61 crystals, our DFT code and VASP agreed within 0.05 eV on a centre and 1 point on a share nine times in ten, but another choice of orbitals often changes a share by 10 to 60% of itself, and typically moves a centre by 0.1 eV, or by 0.3 for an early metal's d and 0.7 for a metal's p."}, "notes": ["Our DFT code projects the states on free atoms' orbitals, made orthogonal by Löwdin's method, and our own script averages over energy, so counts and shares are approximate.", "A shell's centre is the mean energy of the middle 80% of its filled states, over all its element's atoms, and its marks are the means around their 10% and 90% points. Its count includes its share of the bonds, so a formally empty shell has one too.", "Energies are from the Fermi level, and states are counted down to −12 eV, or −17 for V 3d. A shell may have gaps between its marks, so its centre is a mean and needn't be a level. Weight in a distant band can pull a mark far out, and the centre too.", "Densities of states are of both spins, and are converged to about 5%, except beside narrow peaks and in dips. Those at the Fermi level are averaged over about 0.1 eV, so beside a steep edge they take in its tail.", "The rest of the states lies in shells that aren't named, such as most elements' outer s, or in no orbital, as between the atoms. Most metals' empty p shells aren't projected on, so their neighbours' counts and shares take in part of that weight.", "These states are calculated without spin–orbit coupling, which would split Ir 5d."], "caution": "The crystal's structure or ground state is in some doubt; see the notes after the results.", "structure": {"cell": {"a": 5.605, "b": 4.422, "c": 8.696}, "sites": [["V", "4c", 0.2502, 0.0723, 0], ["V", "4c", 0.2502, 0.4232, 0.2034], ["Rh", "2a", 0, 0.0803, 0.7443], ["Rh", "2a", 0, 0.4231, 0.4595], ["Rh", "2b", 0.5, 0.4238, 0.4587], ["Ir", "2b", 0.5, 0.0783, 0.7426]], "relaxed_in": "r²SCAN", "starting_structure": "a calculated one from the Alexandria database"}, "values": {"filled_shells": {"V 3d": {"electrons_per_atom": 3.8, "centre_eV": -2.15, "lower_mark_eV": -4.9, "upper_mark_eV": -0.4}, "Rh 4d": {"electrons_per_atom": 8.2, "centre_eV": -3.42, "lower_mark_eV": -5.2, "upper_mark_eV": -1.5}, "Ir 5d": {"electrons_per_atom": 7.9, "centre_eV": -3.76, "lower_mark_eV": -5.4, "upper_mark_eV": -1.6}}, "states_at_the_fermi_level_per_eV_per_atom": 0.43, "mean_states_per_eV_per_atom_in_ranges_from_the_fermi_level": {"−1.5 to 0 eV": 0.93, "−0.3 to 0 eV": 0.54, "0 to 0.3 eV": 0.5, "0 to 1.5 eV": 1.22}, "shares_at_the_fermi_level_percent": {"V 3d": 70, "Rh 4d": 14, "Ir 5d": 4, "the rest": 13}, "states_at_the_fermi_level_per_eV_per_atom_of_its_element": {"V 3d": 0.6, "Rh 4d": 0.16, "Ir 5d": 0.13}}, "ground_state": {"method": "r²SCAN", "program": "our DFT code", "energy_above_hull_meV_per_atom": 5, "magnetic_order": "antiferromagnetic"}, "notes_on_the_results": {"notes": ["Within 1.5 eV of the Fermi level the density of states, per eV and atom and averaged over about 0.1 eV, is highest (1.70) at +0.70 eV. Within 1.5 eV of the Fermi level it is lowest (0.43) at −0.05 eV.", "The remaining notes are on the crystal's structure and ground state.", "The crystal's relaxation began in space group Pmma with 16 atoms in the primitive cell, and didn't keep that symmetry.", "DFT often gives a metal weak moments that the real one lacks, so this one's may not be real.", "Against the structure on which the magnetic orders were first compared, the lowest one's relaxation shifts atoms by up to 0.39 Å."]}, "run_times": {"this_property": ["Our DFT code, r²SCAN single point with density of states (32 atoms, 112 k-points, 768-point k-mesh for the density of states, spin-polarised): 15 min on 16 vCPUs (Intel Xeon)."]}}